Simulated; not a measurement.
{"formula": "Zr4CoAu", "space_group": "P4/mcc", "property": "Bader charges", "method": {"name": "r²SCAN, with Bader's analysis of the density", "program": "our DFT code", "known_error": "In our tests on over 100 crystals, our DFT code's and VASP's mean charges of an element differed by 0.01 e in the median, and by about 0.3 e at most, in perchlorates, where our DFT code's match a calculation with all the electrons."}, "notes": ["A Bader charge is not an oxidation state: in a salt it's usually smaller, and in an alloy it also counts how the atoms share the space.", "Our own script averages the atoms' charges, and gives any maximum of the density on a bond between two like atoms of a non-metal or metalloid to those atoms.", "Electrons between the atoms, as in an electride, count as an atom's unless the density has a maximum there.", "The values leave out spin–orbit coupling.", "The remaining notes are on the crystal's structure and ground state.", "r²SCAN puts the magnetic metals Cr, Fe and Co too low in energy beside many of their compounds, so one that has been made can seem unstable, most of all where that element is among its competing phases."], "values": {"mean_charges_e": {"Zr": 0.87, "Co": -1.9, "Au": -1.59}, "mean_basin_volumes_Å3": {"Zr": 18.6, "Co": 19.7, "Au": 24.7}}, "structure": {"cell": {"a": 6.566, "c": 5.514}, "sites": [["Zr", "8m", 0.148, 0.3205, 0], ["Co", "2a", 0, 0, 0.25], ["Au", "2c", 0.5, 0.5, 0.25]], "relaxed_in": "r²SCAN", "starting_structure": "a calculated one from the Alexandria database"}, "ground_state": {"method": "r²SCAN", "program": "our DFT code", "energy_above_hull_meV_per_atom": 67, "magnetic_order": "none"}, "run_times": {"this_property": ["Our DFT code, r²SCAN single point with Bader charges (12 atoms, 360 k-points): 44 s on 4 vCPUs (AMD EPYC)."]}}